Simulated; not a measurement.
{"formula": "Nb7Fe3B8", "space_group": "P6/mmm", "property": "optical response and colour of a metal", "method": {"name": "r²SCAN", "program": "dft", "known_error": "In our tests on 21 metals, its reflectance near 633 nm missed the measured one by 4 percentage points in the median, but by 19 to 28 in copper, TiN and AuAl₂, and in an earlier test by 38 in VN."}, "notes": ["The spectrum is that of independent particles, without local fields or spin–orbit coupling. The free electrons' damping isn't calculated, but taken as 0.1 eV. The transitions between bands are smeared by 0.1 eV, and their lifetimes, which would smooth peaks and dips, are left out.", "A reflectance is a flat surface's at normal incidence, and the colour is that of its mirror reflection in daylight. They and ε are means over polarisations. The film is free-standing and has that mean ε, and the sunlight is AM1.5G. The sphere is far smaller than the wavelength, and a value for a range is a mean over photon energy.", "These are the figures of the magnetic order that is given, and can change much with that order. The plasma energy and colour can be far off if the moments are false. Its magnetic order, with its orbitals, has less symmetry than the structure, and so adds to any difference between polarisations. Domains, or warmth, would average that part out.", "The lowest plasmon is taken as the first energy at which ε₁ rises through zero with an ε₂ under 2, or under 5 if that zero is sharp. The strongest peak of energy loss can lie far higher. Over 8 eV ε₁ often grazes zero, so the plasmon can be many eV wide, and another zero could have counted. Its energy hasn't been tested against measurement.", "The remaining notes are on the crystal's structure and ground state.", "r²SCAN puts the magnetic metals Cr, Fe and Co too low in energy beside many of their compounds, so one that has been made can seem unstable, most of all where that element is among its competing phases.", "r²SCAN can give a metal moments that are too large, or that the real one lacks, and can choose the wrong order."], "caution": "The crystal's structure or ground state is in some doubt; see the notes after the results.", "values": {"unscreened_plasma_energy_of_free_electrons_eV": 2.67, "least_unscreened_plasma_energy_over_polarisations_eV": 2.57, "polarisation_of_plasmon_and_onset": "none, as they are those of the mean ε", "lowest_plasmon_eV": 22.39, "interband_onset_eV": null, "reflectance_percent": {"450 nm": 50, "550 nm": 51, "633 nm": 53, "650 nm": 53}, "permittivity_at_633_nm": {"ε1": 3.6, "ε2": 22}, "interband_ε2": {"0.5 eV": 61, "0.75 eV": 48, "1 eV": 43, "1.25 eV": 37, "1.5 eV": 33, "2 eV": 22, "3 eV": 18, "5 eV": 12}, "colour_CIELAB": {"L*": 77, "a*": 0, "b*": 2, "C*": 2}, "sunlight_absorbed_by_an_opaque_piece_percent": 43, "daylight_through_a_10_nm_film_percent": 21, "width_of_hyperbolic_range_eV": 0.0, "absorption_of_a_small_sphere_in_water_um2_per_um3": {"400 to 700 nm": 12, "700 to 1350 nm": 4.1}, "mean_interband_ε2_from_800_to_2500_nm": 43}, "structure": {"cell": {"a": 8.36, "c": 3.282}, "sites": [["Nb", "1a", 0, 0, 0], ["Nb", "6l", 0.2119, 0.4238, 0], ["Fe", "3g", 0.5, 0, 0.5], ["B", "2d", "1/3", "2/3", 0.5], ["B", "6k", 0.2173, 0, 0.5]], "relaxed_in": "r²SCAN", "starting_structure": "a calculated one from the Open Quantum Materials Database"}, "ground_state": {"method": "r²SCAN", "program": "dft", "energy_above_hull_meV_per_atom": 6, "magnetic_order": "ferrimagnetic"}, "notes_on_the_results": {"notes": ["The free electrons' plasma energy is 2.67 eV (2.7 across c and 2.6 along c). The mean ε₁ first rises through zero at 0.46 eV, but with an ε₂ of 73 that is too damped to count as a plasmon. The lowest zero that is sharp, or has little loss, is the plasmon at 22.39 eV.", "The mean ε₂ of the transitions between bands is already over 1 at 0.3 eV, the lowest energy that is looked at, so no onset is given. A clear window, in which it stays under 1 just above the plasmon, is looked for only where the plasmon lies under 5 eV.", "At 633 nm, depending on the polarisation, it reflects 55% across c and 48% along c, a contrast of 8 points by the unrounded values.", "The absorption of a small sphere of it in water has no strong, clear peak between 0.5 and 5 eV, but rises to 42 μm² per μm³ by 5 eV. The sphere's plasmon needs ε₁ near −3.5 and a small ε₂.", "From 5.08 eV to 5.68 eV, ε₁ is negative for one polarisation and positive for another, and that is the widest of several such stretches. But to count as hyperbolic it has to be larger in size than ε₂ in both, and no such range is 0.05 eV wide. Within that stretch it comes nearest at 5.52 eV, where ε is 0.23 + 11i across c and −1.1 + 11i along c.", "The remaining notes are on the crystal's structure and ground state.", "A non-collinear magnetic order, of which none was calculated, is likely to be lower."]}, "run_times": {"this_property": ["r²SCAN single point with independent-particle optics (18 atoms, 540 k-points, 200 bands, k·p interpolation between the k-points, spin-polarised): 2.3 min on 16 vCPUs (AMD EPYC)."]}}